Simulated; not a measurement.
{"series": "on α-cristobalite SiO₂(101) with 4.9 single silanols per nm²: first Pd(hfac)₂ binds at O–H and loses hfac as Hhfac; and in this step HY replaces the grafted group's hfac with Y, releasing Hhfac", "what_changes": "the molecule HY", "about": "These values are gathered from the members' own records, and the series may have further members that aren't given here. A pair of members is compared in the methods that have both. The methods disagree on it if two put it in opposite orders, each by more than any stated margin, and it's otherwise too close to tell if one is within that margin. Signs are counted likewise. A percentage is null where the mean size is within the margin. Agreement between methods doesn't show that they're right.", "quantities": [{"quantity": "the barrier from the lowest earlier minimum on the surface to the saddle, in eV", "methods_and_checks": [{"for": ["HCOOH"], "about": "Plane-wave PAW DFT on slabs in VASP 6.6.1, with no zero-point terms. A learned potential proposed the structures, r²SCAN+rVV10 converged them, and any other method is a single point on those. This sort of step missed our check against measurements. Against 4 measured apparent activation energies, of silanes with silica's OH and of water with Al–CH₃, with zero-point terms added, r²SCAN+rVV10 was off by 0.27 eV on average (31% of their mean size), and too low in 2. On the same structures the error was 0.26 eV (30%) in HSE06-D3(BJ), 0.28 eV (33%) in rev-vdW-DF2, 0.48 eV (56%) in RPBE. Of 5 differences over 0.3 eV between those cases, r²SCAN+rVV10 had the right sign in 3, and was off by 0.45 eV (55%) on average. One reference was measured in supercritical CO₂, and one is our slope through two measured rates. No barrier of a metal precursor, or on a nitride, was checked. As a rough test of energies, one molecule's ligand exchanges in r²SCAN+rVV10 released this share of a whole cycle's measured heat, which includes the film's condensation: 72% for Al₂O₃. These checks, and any counts of repeated searches, are from calculations in our DFT code, another code. On our DFT code's structures for 81 cases, VASP's barriers and energies differed from that code's by a mean 0.016 eV in r²SCAN+rVV10 (1.4% of their mean size), by 0.009 eV or less in HSE06-D3(BJ) and RPBE (under 1%), and by 0.031 eV in rev-vdW-DF2 (3%). In the 38 quickest of 64 cases that were repeated whole, r²SCAN+rVV10's values differed by a median 0.013 eV (1%). But three of those searches ended with another path or site, and had values up to fourfold, or 1.5 eV, apart. RPBE has no dispersion term, so can put a state that dispersion binds, as it does a large adsorbed molecule, far too high. The methods' agreement is therefore also counted without it."}, {"for": ["H₂", "H₂O", "N₂H₄"], "about": "Plane-wave PAW DFT on slabs in VASP 6.6.1, with no zero-point terms. A learned potential proposed the structures, r²SCAN+rVV10 converged them, and any other method is a single point on those. This sort of step missed our check against measurements. Against 4 measured apparent activation energies, of silanes with silica's OH and of water with Al–CH₃, with zero-point terms added, r²SCAN+rVV10 was off by 0.27 eV on average (31% of their mean size), and too low in 2. On the same structures the error was 0.26 eV (30%) in HSE06-D3(BJ), 0.28 eV (33%) in rev-vdW-DF2, 0.48 eV (56%) in RPBE. Of 5 differences over 0.3 eV between those cases, r²SCAN+rVV10 had the right sign in 3, and was off by 0.45 eV (55%) on average. One reference was measured in supercritical CO₂, and one is our slope through two measured rates. No barrier of a metal precursor, or on a nitride, was checked. As a rough test of energies, one molecule's ligand exchanges in r²SCAN+rVV10 released this share of a whole cycle's measured heat, which includes the film's condensation: 72% for Al₂O₃. These checks, and any counts of repeated searches, are from calculations in our DFT code, another code. On our DFT code's structures for 81 cases, VASP's barriers and energies differed from that code's by a mean 0.016 eV in r²SCAN+rVV10 (1.4% of their mean size), by 0.009 eV or less in HSE06-D3(BJ) and RPBE (under 1%), and by 0.031 eV in rev-vdW-DF2 (3%). In the 38 quickest of 64 cases that were repeated whole, r²SCAN+rVV10's values differed by a median 0.013 eV (1%). But three of those searches ended with another path or site, and had values up to fourfold, or 1.5 eV, apart. RPBE has no dispersion term, so can put a state that dispersion binds, as it does a large adsorbed molecule, far too high. The methods' agreement is therefore also counted without it. A value “on a cluster” is a hybrid's on the slab, corrected to the named method on a cluster that is cut from it, and so isn't independent of that hybrid's."}], "members": [{"member": "HCOOH", "note": "Its own record lists a doubt.", "r²SCAN+rVV10": 1.5, "HSE06-D3(BJ)": 1.46, "rev-vdW-DF2": 1.5, "RPBE": 1.35}, {"member": "H₂", "r²SCAN+rVV10": 0.92, "HSE06-D3(BJ)": 0.92, "rev-vdW-DF2": 0.97, "RPBE": 0.92, "ωB97M-V on a cluster": 0.9}, {"member": "H₂O", "note": "Its own record lists a doubt. Its largest rise ends at a product far above its lowest.", "r²SCAN+rVV10": 1.77, "HSE06-D3(BJ)": 1.83, "rev-vdW-DF2": 1.7, "RPBE": 1.99, "ωB97M-V on a cluster": 1.78}, {"member": "N₂H₄", "note": "Its own record lists a doubt.", "r²SCAN+rVV10": 1.98, "HSE06-D3(BJ)": 2.06, "rev-vdW-DF2": 1.93, "RPBE": 1.88, "ωB97M-V on a cluster": 2.05}], "agreement": {"margin": 0.03, "all methods but RPBE and ωB97M-V on a cluster": {"on_each_member's_sign": {"agree": 4, "disagree": 0}, "on_each_pair's_order": {"agree": 6, "disagree": 0}}, "all methods": {"on_each_member's_sign": {"agree": 4, "disagree": 0}, "on_each_pair's_order": {"agree": 5, "disagree": 1}}, "HSE06-D3(BJ) against r²SCAN+rVV10": {"on_each_member's_sign": {"agree": 4, "disagree": 0}, "on_each_pair's_order": {"agree": 6, "disagree": 0}, "mean_difference": 0.025, "mean_absolute_difference_as_percent_of_the_mean_size": 2.9, "mean_absolute_difference_in_changes_between_members_as_percent_of_their_mean_size": 12.2}, "rev-vdW-DF2 against r²SCAN+rVV10": {"on_each_member's_sign": {"agree": 4, "disagree": 0}, "on_each_pair's_order": {"agree": 6, "disagree": 0}, "mean_difference": -0.0175, "mean_absolute_difference_as_percent_of_the_mean_size": 2.8, "mean_absolute_difference_in_changes_between_members_as_percent_of_their_mean_size": 11.9}, "RPBE against r²SCAN+rVV10": {"on_each_member's_sign": {"agree": 4, "disagree": 0}, "on_each_pair's_order": {"agree": 5, "disagree": 1}, "mean_difference": -0.0075, "mean_absolute_difference_as_percent_of_the_mean_size": 7.6, "mean_absolute_difference_in_changes_between_members_as_percent_of_their_mean_size": 35.1}, "ωB97M-V on a cluster against r²SCAN+rVV10": {"on_each_member's_sign": {"agree": 3, "disagree": 0}, "on_each_pair's_order": {"agree": 3, "disagree": 0}, "mean_difference": 0.02, "mean_absolute_difference_as_percent_of_the_mean_size": 2.1, "mean_absolute_difference_in_changes_between_members_as_percent_of_their_mean_size": 8.5}}}, {"quantity": "the largest rise on the whole way from the reactants to the products, any desorption included, in eV", "methods_and_checks": [{"for": ["HCOOH"], "about": "Plane-wave PAW DFT on slabs in VASP 6.6.1, with no zero-point terms. A learned potential proposed the structures, r²SCAN+rVV10 converged them, and any other method is a single point on those. This sort of step missed our check against measurements. Against 4 measured apparent activation energies, of silanes with silica's OH and of water with Al–CH₃, with zero-point terms added, r²SCAN+rVV10 was off by 0.27 eV on average (31% of their mean size), and too low in 2. On the same structures the error was 0.26 eV (30%) in HSE06-D3(BJ), 0.28 eV (33%) in rev-vdW-DF2, 0.48 eV (56%) in RPBE. Of 5 differences over 0.3 eV between those cases, r²SCAN+rVV10 had the right sign in 3, and was off by 0.45 eV (55%) on average. One reference was measured in supercritical CO₂, and one is our slope through two measured rates. No barrier of a metal precursor, or on a nitride, was checked. As a rough test of energies, one molecule's ligand exchanges in r²SCAN+rVV10 released this share of a whole cycle's measured heat, which includes the film's condensation: 72% for Al₂O₃. These checks, and any counts of repeated searches, are from calculations in our DFT code, another code. On our DFT code's structures for 81 cases, VASP's barriers and energies differed from that code's by a mean 0.016 eV in r²SCAN+rVV10 (1.4% of their mean size), by 0.009 eV or less in HSE06-D3(BJ) and RPBE (under 1%), and by 0.031 eV in rev-vdW-DF2 (3%). In the 38 quickest of 64 cases that were repeated whole, r²SCAN+rVV10's values differed by a median 0.013 eV (1%). But three of those searches ended with another path or site, and had values up to fourfold, or 1.5 eV, apart. RPBE has no dispersion term, so can put a state that dispersion binds, as it does a large adsorbed molecule, far too high. The methods' agreement is therefore also counted without it."}, {"for": ["H₂", "H₂O", "N₂H₄"], "about": "Plane-wave PAW DFT on slabs in VASP 6.6.1, with no zero-point terms. A learned potential proposed the structures, r²SCAN+rVV10 converged them, and any other method is a single point on those. This sort of step missed our check against measurements. Against 4 measured apparent activation energies, of silanes with silica's OH and of water with Al–CH₃, with zero-point terms added, r²SCAN+rVV10 was off by 0.27 eV on average (31% of their mean size), and too low in 2. On the same structures the error was 0.26 eV (30%) in HSE06-D3(BJ), 0.28 eV (33%) in rev-vdW-DF2, 0.48 eV (56%) in RPBE. Of 5 differences over 0.3 eV between those cases, r²SCAN+rVV10 had the right sign in 3, and was off by 0.45 eV (55%) on average. One reference was measured in supercritical CO₂, and one is our slope through two measured rates. No barrier of a metal precursor, or on a nitride, was checked. As a rough test of energies, one molecule's ligand exchanges in r²SCAN+rVV10 released this share of a whole cycle's measured heat, which includes the film's condensation: 72% for Al₂O₃. These checks, and any counts of repeated searches, are from calculations in our DFT code, another code. On our DFT code's structures for 81 cases, VASP's barriers and energies differed from that code's by a mean 0.016 eV in r²SCAN+rVV10 (1.4% of their mean size), by 0.009 eV or less in HSE06-D3(BJ) and RPBE (under 1%), and by 0.031 eV in rev-vdW-DF2 (3%). In the 38 quickest of 64 cases that were repeated whole, r²SCAN+rVV10's values differed by a median 0.013 eV (1%). But three of those searches ended with another path or site, and had values up to fourfold, or 1.5 eV, apart. RPBE has no dispersion term, so can put a state that dispersion binds, as it does a large adsorbed molecule, far too high. The methods' agreement is therefore also counted without it. A value “on a cluster” is a hybrid's on the slab, corrected to the named method on a cluster that is cut from it, and so isn't independent of that hybrid's."}], "members": [{"member": "HCOOH", "note": "Its own record lists a doubt.", "r²SCAN+rVV10": 2.37, "HSE06-D3(BJ)": 2.33, "rev-vdW-DF2": 2.25, "RPBE": 1.57}, {"member": "H₂", "r²SCAN+rVV10": 1.36, "HSE06-D3(BJ)": 1.11, "rev-vdW-DF2": 1.3, "RPBE": 0.95, "ωB97M-V on a cluster": 1.1}, {"member": "H₂O", "note": "Its own record lists a doubt. Its largest rise ends at a product far above its lowest.", "r²SCAN+rVV10": 3.0, "HSE06-D3(BJ)": 2.85, "rev-vdW-DF2": 2.8, "RPBE": 2.02, "ωB97M-V on a cluster": 2.86}, {"member": "N₂H₄", "note": "Its own record lists a doubt.", "r²SCAN+rVV10": 2.42, "HSE06-D3(BJ)": 2.28, "rev-vdW-DF2": 2.18, "RPBE": 1.88, "ωB97M-V on a cluster": 2.28}], "agreement": {"margin": 0.03, "all methods but RPBE and ωB97M-V on a cluster": {"on_each_member's_sign": {"agree": 4, "disagree": 0}, "on_each_pair's_order": {"agree": 5, "disagree": 1}}, "all methods": {"on_each_member's_sign": {"agree": 4, "disagree": 0}, "on_each_pair's_order": {"agree": 5, "disagree": 1}}, "HSE06-D3(BJ) against r²SCAN+rVV10": {"on_each_member's_sign": {"agree": 4, "disagree": 0}, "on_each_pair's_order": {"agree": 5, "disagree": 1}, "mean_difference": -0.145, "mean_absolute_difference_as_percent_of_the_mean_size": 6.3, "mean_absolute_difference_in_changes_between_members_as_percent_of_their_mean_size": 12.9}, "rev-vdW-DF2 against r²SCAN+rVV10": {"on_each_member's_sign": {"agree": 4, "disagree": 0}, "on_each_pair's_order": {"agree": 5, "disagree": 1}, "mean_difference": -0.155, "mean_absolute_difference_as_percent_of_the_mean_size": 6.8, "mean_absolute_difference_in_changes_between_members_as_percent_of_their_mean_size": 12.5}, "RPBE against r²SCAN+rVV10": {"on_each_member's_sign": {"agree": 4, "disagree": 0}, "on_each_pair's_order": {"agree": 6, "disagree": 0}, "mean_difference": -0.683, "mean_absolute_difference_as_percent_of_the_mean_size": 29.8, "mean_absolute_difference_in_changes_between_members_as_percent_of_their_mean_size": 39.6}, "ωB97M-V on a cluster against r²SCAN+rVV10": {"on_each_member's_sign": {"agree": 3, "disagree": 0}, "on_each_pair's_order": {"agree": 3, "disagree": 0}, "mean_difference": -0.18, "mean_absolute_difference_as_percent_of_the_mean_size": 8.0, "mean_absolute_difference_in_changes_between_members_as_percent_of_their_mean_size": 7.3}}}, {"quantity": "the saddle's energy from the gas, in eV", "methods_and_checks": [{"for": ["HCOOH"], "about": "Plane-wave PAW DFT on slabs in VASP 6.6.1, with no zero-point terms. A learned potential proposed the structures, r²SCAN+rVV10 converged them, and any other method is a single point on those. This sort of step missed our check against measurements. Against 4 measured apparent activation energies, of silanes with silica's OH and of water with Al–CH₃, with zero-point terms added, r²SCAN+rVV10 was off by 0.27 eV on average (31% of their mean size), and too low in 2. On the same structures the error was 0.26 eV (30%) in HSE06-D3(BJ), 0.28 eV (33%) in rev-vdW-DF2, 0.48 eV (56%) in RPBE. Of 5 differences over 0.3 eV between those cases, r²SCAN+rVV10 had the right sign in 3, and was off by 0.45 eV (55%) on average. One reference was measured in supercritical CO₂, and one is our slope through two measured rates. No barrier of a metal precursor, or on a nitride, was checked. As a rough test of energies, one molecule's ligand exchanges in r²SCAN+rVV10 released this share of a whole cycle's measured heat, which includes the film's condensation: 72% for Al₂O₃. These checks, and any counts of repeated searches, are from calculations in our DFT code, another code. On our DFT code's structures for 81 cases, VASP's barriers and energies differed from that code's by a mean 0.016 eV in r²SCAN+rVV10 (1.4% of their mean size), by 0.009 eV or less in HSE06-D3(BJ) and RPBE (under 1%), and by 0.031 eV in rev-vdW-DF2 (3%). In the 38 quickest of 64 cases that were repeated whole, r²SCAN+rVV10's values differed by a median 0.013 eV (1%). But three of those searches ended with another path or site, and had values up to fourfold, or 1.5 eV, apart. RPBE has no dispersion term, so can put a state that dispersion binds, as it does a large adsorbed molecule, far too high. The methods' agreement is therefore also counted without it."}, {"for": ["H₂", "H₂O", "N₂H₄"], "about": "Plane-wave PAW DFT on slabs in VASP 6.6.1, with no zero-point terms. A learned potential proposed the structures, r²SCAN+rVV10 converged them, and any other method is a single point on those. This sort of step missed our check against measurements. Against 4 measured apparent activation energies, of silanes with silica's OH and of water with Al–CH₃, with zero-point terms added, r²SCAN+rVV10 was off by 0.27 eV on average (31% of their mean size), and too low in 2. On the same structures the error was 0.26 eV (30%) in HSE06-D3(BJ), 0.28 eV (33%) in rev-vdW-DF2, 0.48 eV (56%) in RPBE. Of 5 differences over 0.3 eV between those cases, r²SCAN+rVV10 had the right sign in 3, and was off by 0.45 eV (55%) on average. One reference was measured in supercritical CO₂, and one is our slope through two measured rates. No barrier of a metal precursor, or on a nitride, was checked. As a rough test of energies, one molecule's ligand exchanges in r²SCAN+rVV10 released this share of a whole cycle's measured heat, which includes the film's condensation: 72% for Al₂O₃. These checks, and any counts of repeated searches, are from calculations in our DFT code, another code. On our DFT code's structures for 81 cases, VASP's barriers and energies differed from that code's by a mean 0.016 eV in r²SCAN+rVV10 (1.4% of their mean size), by 0.009 eV or less in HSE06-D3(BJ) and RPBE (under 1%), and by 0.031 eV in rev-vdW-DF2 (3%). In the 38 quickest of 64 cases that were repeated whole, r²SCAN+rVV10's values differed by a median 0.013 eV (1%). But three of those searches ended with another path or site, and had values up to fourfold, or 1.5 eV, apart. RPBE has no dispersion term, so can put a state that dispersion binds, as it does a large adsorbed molecule, far too high. The methods' agreement is therefore also counted without it. A value “on a cluster” is a hybrid's on the slab, corrected to the named method on a cluster that is cut from it, and so isn't independent of that hybrid's."}], "members": [{"member": "HCOOH", "note": "Its own record lists a doubt.", "r²SCAN+rVV10": 0.51, "HSE06-D3(BJ)": 0.51, "rev-vdW-DF2": 0.61, "RPBE": 1.03}, {"member": "H₂", "r²SCAN+rVV10": 0.8, "HSE06-D3(BJ)": 0.8, "rev-vdW-DF2": 0.86, "RPBE": 0.95, "ωB97M-V on a cluster": 0.78}, {"member": "H₂O", "note": "Its own record lists a doubt. Its largest rise ends at a product far above its lowest.", "r²SCAN+rVV10": 0.93, "HSE06-D3(BJ)": 1.06, "rev-vdW-DF2": 0.91, "RPBE": 1.46, "ωB97M-V on a cluster": 1.03}, {"member": "N₂H₄", "note": "Its own record lists a doubt.", "r²SCAN+rVV10": 0.22, "HSE06-D3(BJ)": 0.31, "rev-vdW-DF2": 0.19, "RPBE": 0.61, "ωB97M-V on a cluster": 0.34}], "agreement": {"margin": 0.03, "all methods but RPBE and ωB97M-V on a cluster": {"on_each_member's_sign": {"agree": 4, "disagree": 0}, "on_each_pair's_order": {"agree": 6, "disagree": 0}}, "all methods": {"on_each_member's_sign": {"agree": 4, "disagree": 0}, "on_each_pair's_order": {"agree": 5, "disagree": 1}}, "HSE06-D3(BJ) against r²SCAN+rVV10": {"on_each_member's_sign": {"agree": 4, "disagree": 0}, "on_each_pair's_order": {"agree": 6, "disagree": 0}, "mean_difference": 0.055, "mean_absolute_difference_as_percent_of_the_mean_size": 8.9, "mean_absolute_difference_in_changes_between_members_as_percent_of_their_mean_size": 19.8}, "rev-vdW-DF2 against r²SCAN+rVV10": {"on_each_member's_sign": {"agree": 4, "disagree": 0}, "on_each_pair's_order": {"agree": 6, "disagree": 0}, "mean_difference": 0.0275, "mean_absolute_difference_as_percent_of_the_mean_size": 8.5, "mean_absolute_difference_in_changes_between_members_as_percent_of_their_mean_size": 19.4}, "RPBE against r²SCAN+rVV10": {"on_each_member's_sign": {"agree": 4, "disagree": 0}, "on_each_pair's_order": {"agree": 5, "disagree": 1}, "mean_difference": 0.397, "mean_absolute_difference_as_percent_of_the_mean_size": 64.6, "mean_absolute_difference_in_changes_between_members_as_percent_of_their_mean_size": 52.5}, "ωB97M-V on a cluster against r²SCAN+rVV10": {"on_each_member's_sign": {"agree": 3, "disagree": 0}, "on_each_pair's_order": {"agree": 3, "disagree": 0}, "mean_difference": 0.0667, "mean_absolute_difference_as_percent_of_the_mean_size": 12.3, "mean_absolute_difference_in_changes_between_members_as_percent_of_their_mean_size": 19.7}}}, {"quantity": "the adsorption energy, in eV", "methods_and_checks": [{"for": ["HCOOH"], "about": "Plane-wave PAW DFT on slabs in VASP 6.6.1, with no zero-point terms. A learned potential proposed the structures, r²SCAN+rVV10 converged them, and any other method is a single point on those. This sort of step missed our check against measurements. Against 4 measured apparent activation energies, of silanes with silica's OH and of water with Al–CH₃, with zero-point terms added, r²SCAN+rVV10 was off by 0.27 eV on average (31% of their mean size), and too low in 2. On the same structures the error was 0.26 eV (30%) in HSE06-D3(BJ), 0.28 eV (33%) in rev-vdW-DF2, 0.48 eV (56%) in RPBE. Of 5 differences over 0.3 eV between those cases, r²SCAN+rVV10 had the right sign in 3, and was off by 0.45 eV (55%) on average. One reference was measured in supercritical CO₂, and one is our slope through two measured rates. No barrier of a metal precursor, or on a nitride, was checked. As a rough test of energies, one molecule's ligand exchanges in r²SCAN+rVV10 released this share of a whole cycle's measured heat, which includes the film's condensation: 72% for Al₂O₃. These checks, and any counts of repeated searches, are from calculations in our DFT code, another code. On our DFT code's structures for 81 cases, VASP's barriers and energies differed from that code's by a mean 0.016 eV in r²SCAN+rVV10 (1.4% of their mean size), by 0.009 eV or less in HSE06-D3(BJ) and RPBE (under 1%), and by 0.031 eV in rev-vdW-DF2 (3%). In the 38 quickest of 64 cases that were repeated whole, r²SCAN+rVV10's values differed by a median 0.013 eV (1%). But three of those searches ended with another path or site, and had values up to fourfold, or 1.5 eV, apart. RPBE has no dispersion term, so can put a state that dispersion binds, as it does a large adsorbed molecule, far too high. The methods' agreement is therefore also counted without it."}, {"for": ["H₂", "H₂O", "N₂H₄"], "about": "Plane-wave PAW DFT on slabs in VASP 6.6.1, with no zero-point terms. A learned potential proposed the structures, r²SCAN+rVV10 converged them, and any other method is a single point on those. This sort of step missed our check against measurements. Against 4 measured apparent activation energies, of silanes with silica's OH and of water with Al–CH₃, with zero-point terms added, r²SCAN+rVV10 was off by 0.27 eV on average (31% of their mean size), and too low in 2. On the same structures the error was 0.26 eV (30%) in HSE06-D3(BJ), 0.28 eV (33%) in rev-vdW-DF2, 0.48 eV (56%) in RPBE. Of 5 differences over 0.3 eV between those cases, r²SCAN+rVV10 had the right sign in 3, and was off by 0.45 eV (55%) on average. One reference was measured in supercritical CO₂, and one is our slope through two measured rates. No barrier of a metal precursor, or on a nitride, was checked. As a rough test of energies, one molecule's ligand exchanges in r²SCAN+rVV10 released this share of a whole cycle's measured heat, which includes the film's condensation: 72% for Al₂O₃. These checks, and any counts of repeated searches, are from calculations in our DFT code, another code. On our DFT code's structures for 81 cases, VASP's barriers and energies differed from that code's by a mean 0.016 eV in r²SCAN+rVV10 (1.4% of their mean size), by 0.009 eV or less in HSE06-D3(BJ) and RPBE (under 1%), and by 0.031 eV in rev-vdW-DF2 (3%). In the 38 quickest of 64 cases that were repeated whole, r²SCAN+rVV10's values differed by a median 0.013 eV (1%). But three of those searches ended with another path or site, and had values up to fourfold, or 1.5 eV, apart. RPBE has no dispersion term, so can put a state that dispersion binds, as it does a large adsorbed molecule, far too high. The methods' agreement is therefore also counted without it. A value “on a cluster” is a hybrid's on the slab, corrected to the named method on a cluster that is cut from it, and so isn't independent of that hybrid's."}], "members": [{"member": "HCOOH", "note": "Its own record lists a doubt.", "r²SCAN+rVV10": -0.99, "HSE06-D3(BJ)": -0.95, "rev-vdW-DF2": -0.89, "RPBE": -0.32}, {"member": "H₂", "r²SCAN+rVV10": -0.12, "HSE06-D3(BJ)": -0.13, "rev-vdW-DF2": -0.11, "RPBE": 0.04, "ωB97M-V on a cluster": -0.12}, {"member": "H₂O", "note": "Its own record lists a doubt. In its adsorbed state a bond of the surface's own has already changed. Its largest rise ends at a product far above its lowest.", "r²SCAN+rVV10": -0.84, "HSE06-D3(BJ)": -0.78, "rev-vdW-DF2": -0.79, "RPBE": -0.53, "ωB97M-V on a cluster": -0.75}, {"member": "N₂H₄", "note": "Its own record lists a doubt. In its adsorbed state a bond of the surface's own has already changed.", "r²SCAN+rVV10": -1.77, "HSE06-D3(BJ)": -1.75, "rev-vdW-DF2": -1.74, "RPBE": -1.28, "ωB97M-V on a cluster": -1.7}], "agreement": {"margin": 0.03, "all methods but RPBE and ωB97M-V on a cluster": {"on_each_member's_sign": {"agree": 4, "disagree": 0}, "on_each_pair's_order": {"agree": 6, "disagree": 0}}, "all methods": {"on_each_member's_sign": {"agree": 3, "disagree": 1}, "on_each_pair's_order": {"agree": 5, "disagree": 1}}, "HSE06-D3(BJ) against r²SCAN+rVV10": {"on_each_member's_sign": {"agree": 4, "disagree": 0}, "on_each_pair's_order": {"agree": 6, "disagree": 0}, "mean_difference": 0.0275, "mean_absolute_difference_as_percent_of_the_mean_size": 3.5, "mean_absolute_difference_in_changes_between_members_as_percent_of_their_mean_size": 4.5}, "rev-vdW-DF2 against r²SCAN+rVV10": {"on_each_member's_sign": {"agree": 4, "disagree": 0}, "on_each_pair's_order": {"agree": 6, "disagree": 0}, "mean_difference": 0.0475, "mean_absolute_difference_as_percent_of_the_mean_size": 5.1, "mean_absolute_difference_in_changes_between_members_as_percent_of_their_mean_size": 5.7}, "RPBE against r²SCAN+rVV10": {"on_each_member's_sign": {"agree": 3, "disagree": 1}, "on_each_pair's_order": {"agree": 5, "disagree": 1}, "mean_difference": 0.407, "mean_absolute_difference_as_percent_of_the_mean_size": 43.8, "mean_absolute_difference_in_changes_between_members_as_percent_of_their_mean_size": 33.5}, "ωB97M-V on a cluster against r²SCAN+rVV10": {"on_each_member's_sign": {"agree": 3, "disagree": 0}, "on_each_pair's_order": {"agree": 3, "disagree": 0}, "mean_difference": 0.0533, "mean_absolute_difference_as_percent_of_the_mean_size": 5.9, "mean_absolute_difference_in_changes_between_members_as_percent_of_their_mean_size": 5.5}}}, {"quantity": "the reaction energy, in eV", "methods_and_checks": [{"for": ["HCOOH"], "about": "Plane-wave PAW DFT on slabs in VASP 6.6.1, with no zero-point terms. A learned potential proposed the structures, r²SCAN+rVV10 converged them, and any other method is a single point on those. This sort of step missed our check against measurements. Against 4 measured apparent activation energies, of silanes with silica's OH and of water with Al–CH₃, with zero-point terms added, r²SCAN+rVV10 was off by 0.27 eV on average (31% of their mean size), and too low in 2. On the same structures the error was 0.26 eV (30%) in HSE06-D3(BJ), 0.28 eV (33%) in rev-vdW-DF2, 0.48 eV (56%) in RPBE. Of 5 differences over 0.3 eV between those cases, r²SCAN+rVV10 had the right sign in 3, and was off by 0.45 eV (55%) on average. One reference was measured in supercritical CO₂, and one is our slope through two measured rates. No barrier of a metal precursor, or on a nitride, was checked. As a rough test of energies, one molecule's ligand exchanges in r²SCAN+rVV10 released this share of a whole cycle's measured heat, which includes the film's condensation: 72% for Al₂O₃. These checks, and any counts of repeated searches, are from calculations in our DFT code, another code. On our DFT code's structures for 81 cases, VASP's barriers and energies differed from that code's by a mean 0.016 eV in r²SCAN+rVV10 (1.4% of their mean size), by 0.009 eV or less in HSE06-D3(BJ) and RPBE (under 1%), and by 0.031 eV in rev-vdW-DF2 (3%). In the 38 quickest of 64 cases that were repeated whole, r²SCAN+rVV10's values differed by a median 0.013 eV (1%). But three of those searches ended with another path or site, and had values up to fourfold, or 1.5 eV, apart. RPBE has no dispersion term, so can put a state that dispersion binds, as it does a large adsorbed molecule, far too high. The methods' agreement is therefore also counted without it."}, {"for": ["H₂", "H₂O", "N₂H₄"], "about": "Plane-wave PAW DFT on slabs in VASP 6.6.1, with no zero-point terms. A learned potential proposed the structures, r²SCAN+rVV10 converged them, and any other method is a single point on those. This sort of step missed our check against measurements. Against 4 measured apparent activation energies, of silanes with silica's OH and of water with Al–CH₃, with zero-point terms added, r²SCAN+rVV10 was off by 0.27 eV on average (31% of their mean size), and too low in 2. On the same structures the error was 0.26 eV (30%) in HSE06-D3(BJ), 0.28 eV (33%) in rev-vdW-DF2, 0.48 eV (56%) in RPBE. Of 5 differences over 0.3 eV between those cases, r²SCAN+rVV10 had the right sign in 3, and was off by 0.45 eV (55%) on average. One reference was measured in supercritical CO₂, and one is our slope through two measured rates. No barrier of a metal precursor, or on a nitride, was checked. As a rough test of energies, one molecule's ligand exchanges in r²SCAN+rVV10 released this share of a whole cycle's measured heat, which includes the film's condensation: 72% for Al₂O₃. These checks, and any counts of repeated searches, are from calculations in our DFT code, another code. On our DFT code's structures for 81 cases, VASP's barriers and energies differed from that code's by a mean 0.016 eV in r²SCAN+rVV10 (1.4% of their mean size), by 0.009 eV or less in HSE06-D3(BJ) and RPBE (under 1%), and by 0.031 eV in rev-vdW-DF2 (3%). In the 38 quickest of 64 cases that were repeated whole, r²SCAN+rVV10's values differed by a median 0.013 eV (1%). But three of those searches ended with another path or site, and had values up to fourfold, or 1.5 eV, apart. RPBE has no dispersion term, so can put a state that dispersion binds, as it does a large adsorbed molecule, far too high. The methods' agreement is therefore also counted without it. A value “on a cluster” is a hybrid's on the slab, corrected to the named method on a cluster that is cut from it, and so isn't independent of that hybrid's."}], "members": [{"member": "HCOOH", "note": "Its own record lists a doubt.", "r²SCAN+rVV10": 1.0, "HSE06-D3(BJ)": 0.91, "rev-vdW-DF2": 0.91, "RPBE": 0.42}, {"member": "H₂", "r²SCAN+rVV10": 1.25, "HSE06-D3(BJ)": 0.99, "rev-vdW-DF2": 1.19, "RPBE": 0.67, "ωB97M-V on a cluster": 0.98}, {"member": "H₂O", "note": "Its own record lists a doubt. Its largest rise ends at a product far above its lowest.", "r²SCAN+rVV10": 1.58, "HSE06-D3(BJ)": 1.5, "rev-vdW-DF2": 1.49, "RPBE": 1.05}, {"member": "N₂H₄", "note": "Its own record lists a doubt.", "r²SCAN+rVV10": 0.31, "HSE06-D3(BJ)": 0.15, "rev-vdW-DF2": 0.15, "RPBE": -0.15}], "agreement": {"margin": 0.03, "all methods but RPBE and ωB97M-V on a cluster": {"on_each_member's_sign": {"agree": 4, "disagree": 0}, "on_each_pair's_order": {"agree": 6, "disagree": 0}}, "all methods": {"on_each_member's_sign": {"agree": 3, "disagree": 1}, "on_each_pair's_order": {"agree": 6, "disagree": 0}}, "HSE06-D3(BJ) against r²SCAN+rVV10": {"on_each_member's_sign": {"agree": 4, "disagree": 0}, "on_each_pair's_order": {"agree": 6, "disagree": 0}, "mean_difference": -0.148, "mean_absolute_difference_as_percent_of_the_mean_size": 14.3, "mean_absolute_difference_in_changes_between_members_as_percent_of_their_mean_size": 15.0}, "rev-vdW-DF2 against r²SCAN+rVV10": {"on_each_member's_sign": {"agree": 4, "disagree": 0}, "on_each_pair's_order": {"agree": 6, "disagree": 0}, "mean_difference": -0.1, "mean_absolute_difference_as_percent_of_the_mean_size": 9.7, "mean_absolute_difference_in_changes_between_members_as_percent_of_their_mean_size": 7.4}, "RPBE against r²SCAN+rVV10": {"on_each_member's_sign": {"agree": 3, "disagree": 1}, "on_each_pair's_order": {"agree": 6, "disagree": 0}, "mean_difference": -0.537, "mean_absolute_difference_as_percent_of_the_mean_size": 51.9, "mean_absolute_difference_in_changes_between_members_as_percent_of_their_mean_size": 10.1}}}]}